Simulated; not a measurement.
{"formula": "BaLa2ZnS5", "space_group": "I4/mcm", "property": "point defect", "of": {"defect": "N on S's site", "site": ["S", "16l", 0.1495, 0.6495, 0.3633]}, "method": {"name": "HSE06 supercell at one k-point, with the atoms held where r²SCAN left them after a search in PBEsol, and corrected for its size", "program": "VASP 6.6.1, with our DFT code for the band gap and the permittivities, and pydefect 0.10.1 for the correction", "known_error": "Only two deep acceptors' levels were checked, which were 0.06 and 0.13 eV deeper than measured."}, "notes": ["VASP then ran HSE06 on six of the defect's structures and on the perfect cell, with the atoms held. Those are the states that were stable in r²SCAN or might become so, and the hybrid hasn't tested any other charge. The valence-band top is the perfect cell's highest level, moved by r²SCAN's step from its k-point to the true top, and the gap of 2.3 eV is HSE06's by our DFT code.", "Only the nearest neighbours are listed, so longer bonds may be left out.", "The remaining notes are on the crystal's structure and ground state.", "The gap in r²SCAN is typically 20 to 30% too narrow, by our tests."], "caution": "Some of these results are doubtful; see the notes after them.", "structure": {"cell": {"a": 8.009, "c": 13.671}, "sites": [["Ba", "4a", 0, 0, 0.25], ["La", "8h", 0.1632, 0.6632, 0], ["Zn", "4b", 0, 0.5, 0.25], ["S", "4c", 0, 0, 0], ["S", "16l", 0.1495, 0.6495, 0.3633]], "relaxed_in": "r²SCAN", "starting_structure": "a measured one from the Crystallography Open Database"}, "values": {"host_band_gap_eV": 2.33, "stable_charges": [2, 1, -1], "transition_levels": [{"charges": "+2/+1", "above_valence_band_eV": 0.58, "below_conduction_band_eV": 1.75}, {"charges": "+1/-1", "above_valence_band_eV": 0.91, "below_conduction_band_eV": 1.42}]}, "ground_state": {"method": "r²SCAN", "program": "our DFT code", "energy_above_hull_meV_per_atom": 0, "magnetic_order": "none"}, "notes_on_the_results": {"notes": ["Charges from +3 to −1 were calculated, in a supercell of 72 atoms whose images lie 11.3 Å apart. There, at one mean-value k-point, away from Γ, VASP relaxed 21 defect structures with PBEsol, and then, with r²SCAN, the best at each charge that the defect held. A relaxation stops, often at its first step in the second functional, once it is predicted to gain under 4 meV more in the first or 8 meV in the second, and that gain is counted. One that runs out of steps may have up to 50 meV left. The size correction (after Kumagai and Oba) uses a static permittivity of 20 to 22 by axis. Of two sites it is on the one that is lowest at a charge of −1, by 1.15 eV in PBEsol. Its other charges were started only there, and on another site its levels may differ.", "As the Fermi level rises through the gap, the defect's charge goes from +2 to +1, then −1. (+2/+1) lies 0.58 eV above the valence-band top and 1.75 eV below the conduction-band bottom. (+1/−1) lies 0.91 eV above the valence-band top and 1.42 eV below the conduction-band bottom. It takes more than one electron at once (negative U), and there the charge 0 lies 0.57 eV higher.", "Counting from the valence-band top, the study from r²SCAN's energies, in the same gap, has (+2/+1) at 0.57 eV; (+1/−1) at 0.81 eV.", "At a charge of −1, it has 1 Zn at 1.98 Å and 3 La at 2.30 to 2.54 Å, where S had 1 Zn at 2.29 Å and 3 La at 2.83 to 3.13 Å, and lies 0.6 Å off the site. At a charge of +1, it has 1 S at 1.76 Å and 2 La at 2.34 to 2.44 Å, where S had 1 Zn at 2.29 Å and 3 La at 2.83 to 3.13 Å (of which 1 La is now 4.22 Å away and 1 Zn is now 3.91 Å away), and lies 1.7 Å off the site. At a charge of +2, with one unpaired electron and 86% of the atoms' spin on one N and one S, it has 1 S at 1.65 Å and 2 La at 2.48 to 2.54 Å, where S had 1 Zn at 2.29 Å and 3 La at 2.83 to 3.13 Å (of which 1 La is now 4.27 Å away and 1 Zn is now 4.00 Å away), and lies 1.8 Å off the site.", "At a charge of +3, HSE06 leaves a force of 1.0 eV/Å, net of any in the perfect cell, on an atom of a localised state that misses being stable by 0.12 eV, so that state might gain up to some tenths of an eV by relaxing.", "Much of the conduction-band bottom lies on La, whose 4f levels r²SCAN misplaces, so the defect's levels are less sure than usual."]}, "run_times": {"this_property": ["Our DFT code, r²SCAN single point (18 atoms, 3×3×3 k-mesh): 11 s on 4 vCPUs (AMD EPYC).", "Our DFT code, HSE06 single point with band energies (18 atoms, 3×3×3 k-mesh, bands at 1 k-point): 1.8 min on 16 vCPUs (AMD EPYC).", "Our DFT code, r²SCAN single point with band energies (18 atoms, 75 k-points, bands at 4 k-points): 19 s on 4 vCPUs (AMD EPYC).", "Our DFT code, r²SCAN DFPT Γ-point phonons, permittivity and Born charges with their ground state (18 atoms, 32 k-points, further k-points of its own for the field's response): 43 s on 16 vCPUs (AMD EPYC).", "pydefect, finite-size charge corrections, 35 runs: 2 to 8 s each on 4 vCPUs, summing to 1.9 min.", "Its runs, timed or not, include those on the perfect crystal, and the semilocal search for the defect's structures."]}}